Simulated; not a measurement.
{"pair": "Sb–Pt", "atomic_numbers": [51, 78], "series": ["Short-range repulsion between Sb and another atom", "Short-range repulsion between Pt and another atom"], "about": "The energy of two neutral atoms as they're pushed together, over that of the separate atoms in the same method. It sets how an ion scatters and slows in plasma etching, sputtering and implantation. Each value is that of the lowest electronic state found with the nuclei at rest. A real collision can be too fast to stay in that state, and can eject electrons, and in a solid the neighbours change the last few eV.", "method": "All-electron calculations in PySCF, spin-unrestricted, with scalar relativity (spin-free X2C), Gaussian nuclei, density fitting and no spin–orbit coupling. The basis is Dyall's uncontracted all-electron triple-zeta one, to which we added even-tempered diffuse functions, and d and f functions in its gaps. It has no counterpoise correction. Of the functionals, r²SCAN is the main one, and only ωB97M-V has a term for dispersion.", "search": "At each distance r²SCAN searched the spins and the numbers of filled σ, π, δ and φ orbitals, in the like double-zeta basis, with real orbitals and the symmetry C2v. It moved one electron at a time, tried the neighbouring distances' configurations and orbitals, and tried opposite spins on the two atoms. The other methods ranked up to twelve of its configurations within 2 eV of its lowest, in that basis. Its own lowest few and each of theirs were then run in the triple-zeta basis, where each method gives its lowest. They all start from r²SCAN's orbitals, so they can miss a state that it puts higher or lacks, as where Hartree–Fock would part the two spins further, or slide into another of the same symmetry. No solution's stability was tested, so one may be a saddle point, and too high. For each free atom, up to eight within 2 eV were run in every method. A d-block atom was also run from every high-spin filling of its s and d orbitals, and of their hybrids. Under about 100 eV, Hartree–Fock then made a like search of its own for the pair, and gives the lower of its two results. MP2 and CCSD(T) weren't run on that search's states.", "correlated_methods": "CCSD(T) is unrestricted MP2 in the triple-zeta basis, plus the difference between CCSD(T) and MP2 in the double-zeta one, without its highest empty orbitals. For the pair it's the lowest over the configurations that are lowest in r²SCAN, ωB97M-V or MP2. A run with an amplitude over 0.6 has broken down, and isn't counted, for the pair or for an atom. CCSD(T) also needs the same Hartree–Fock determinant in both bases. So under 100 eV it isn't given where a jump in the difference between their MP2 correlation energies suggests otherwise, as at about 0.2% of points. MP2 and CCSD(T) correlate the outer 25 of the 129 electrons, and are given only at distances where a gap still lies between those and the rest. In MP2 tests of four heavy pairs that freeze shallow shells, that raised the repulsion by up to 4% at 20 to 110 eV, and by up to 16% at a few eV.", "formulas": "ZBL, Kr–C and Molière aren't calculations of this pair. They're the general screened Coulomb formulas that simulators of sputtering and implantation use, with the last two on Firsov's screening length, as in SDTrimSP's manual (Mutzke et al., report IPP 2019-02).", "numerical_checks": "A sample of 89 pairs was searched again, about twice as widely. Atoms with open d shells are the hardest to search, and there is one such atom in 39 of those pairs, and two in 14. Of the sample's 1845 distances, the second search was over 0.05 eV lower at 5 (at worst by 0.08 eV, for Mg–La at 2.2 Å, or 4% of its energy of 2.11 eV), and the first at 4 (at worst by 0.12 eV, for Br–Zr at 2 Å, or 7.1% of its energy of -1.67 eV). At 24 test geometries of 12 pairs, a much finer grid, exact integrals on the same density, and dropping fewer nearly dependent functions each moved r²SCAN's repulsion by at most 0.004 eV, and at most 0.7%.", "lab_check": "This sort of pair hasn't been checked against measurements, which we have only for pairs of noble gases. Pairs of noble gases missed our check against 26 curves of 14 pairs, which were fitted to the scattering of fast beams between 1954 and 1974, and mostly come from one review (Leonas, Sov. Phys. Usp. 15, 266 (1973)). At the middles of those curves, from 0.4 to 78 eV, r²SCAN's closest approach is off by a mean 5.4% (the mark was 5%, the signed mean is +3.7% and the worst 13%), CCSD(T)'s by 5.4% and the ZBL formula's by 9.7%. In its changes between pairs, of a mean 0.61 Å, r²SCAN is off by 21% (the mark was a third), with the right sign in 219 of the 222 over 0.1 Å.", "doubts": ["All the methods lack spin–orbit coupling, which is strong in Pt. In rough tests of six pairs with W, Pt, Pb or Bi (smeared r²SCAN without spin, in the double-zeta basis), it raised the repulsion by 8 to 48% at 2 to 5 eV, and moved it by up to 5% near 35 eV, and by at most 0.6% over 200 eV. So the last few eV are probably too low, and the free atom's spin needn't be the real one's."], "free_atoms_in_r²SCAN": {"Sb": {"spin": 3, "highest_filled_level_eV": -5.83}, "Pt": {"spin": 2, "highest_filled_level_eV": -5.54}}, "energies_eV": [{"distance_Å": 0.4, "r²SCAN": 8594.9, "LDA": 8572.5, "PBE0": 8589.2, "ωB97M-V": 8594.0, "Hartree–Fock": 8604.5, "ZBL": 9490.2, "Kr–C": 8227.7, "Molière": 9992.7}, {"distance_Å": 0.45, "r²SCAN": 5983.3, "LDA": 5964.9, "PBE0": 5979.5, "ωB97M-V": 5983.4, "Hartree–Fock": 5993.5, "ZBL": 6680.2, "Kr–C": 5715.8, "Molière": 7210.7}, {"distance_Å": 0.5, "r²SCAN": 4311.5, "LDA": 4296.0, "PBE0": 4308.8, "ωB97M-V": 4312.0, "Hartree–Fock": 4321.9, "ZBL": 4810.6, "Kr–C": 4061.3, "Molière": 5281.3}, {"distance_Å": 0.6, "r²SCAN": 2401.2, "LDA": 2389.1, "PBE0": 2399.9, "ωB97M-V": 2402.8, "Hartree–Fock": 2413.1, "ZBL": 2629.8, "Kr–C": 2162.6, "Molière": 2924.8}, {"distance_Å": 0.7, "r²SCAN": 1384.3, "LDA": 1374.3, "PBE0": 1383.4, "ωB97M-V": 1385.7, "Hartree–Fock": 1395.7, "ZBL": 1515.7, "Kr–C": 1214.2, "Molière": 1669.0}, {"distance_Å": 0.8, "r²SCAN": 820.2, "LDA": 812.6, "PBE0": 819.9, "ωB97M-V": 821.5, "Hartree–Fock": 829.8, "ZBL": 908.9, "Kr–C": 707.8, "Molière": 972.7}, {"distance_Å": 0.9, "r²SCAN": 505.6, "LDA": 499.5, "PBE0": 505.4, "ωB97M-V": 506.6, "Hartree–Fock": 513.5, "MP2": 509.0, "CCSD(T)": 510.1, "ZBL": 562.6, "Kr–C": 423.8, "Molière": 576.0}, {"distance_Å": 1.0, "r²SCAN": 320.3, "LDA": 315.2, "PBE0": 320.2, "ωB97M-V": 321.1, "Hartree–Fock": 327.2, "MP2": 322.8, "CCSD(T)": 323.9, "ZBL": 357.8, "Kr–C": 258.7, "Molière": 345.4}, {"distance_Å": 1.1, "r²SCAN": 205.5, "LDA": 201.3, "PBE0": 205.6, "ωB97M-V": 206.3, "Hartree–Fock": 211.7, "MP2": 207.2, "CCSD(T)": 208.3, "ZBL": 233.0, "Kr–C": 160.3, "Molière": 209.2}, {"distance_Å": 1.2, "r²SCAN": 132.7, "LDA": 129.2, "PBE0": 132.9, "ωB97M-V": 133.4, "Hartree–Fock": 138.2, "MP2": 133.6, "CCSD(T)": 134.6, "ZBL": 154.9, "Kr–C": 100.4, "Molière": 127.7}, {"distance_Å": 1.3, "r²SCAN": 84.48, "LDA": 81.64, "PBE0": 84.8, "ωB97M-V": 85.44, "Hartree–Fock": 89.33, "MP2": 84.72, "CCSD(T)": 85.87, "ZBL": 105.1, "Kr–C": 63.42, "Molière": 78.55}, {"distance_Å": 1.4, "r²SCAN": 53.41, "LDA": 50.61, "PBE0": 53.66, "ωB97M-V": 54.19, "Hartree–Fock": 57.6, "MP2": 53.04, "CCSD(T)": 54.19, "ZBL": 72.48, "Kr–C": 40.35, "Molière": 48.6}, {"distance_Å": 1.5, "r²SCAN": 32.52, "LDA": 30.08, "PBE0": 32.81, "ωB97M-V": 33.26, "Hartree–Fock": 36.92, "MP2": 31.99, "CCSD(T)": 33.06, "ZBL": 50.8, "Kr–C": 25.82, "Molière": 30.22}, {"distance_Å": 1.6, "r²SCAN": 18.94, "LDA": 16.78, "PBE0": 19.27, "ωB97M-V": 19.66, "Hartree–Fock": 23.31, "MP2": 18.36, "CCSD(T)": 19.35, "ZBL": 36.11, "Kr–C": 16.6, "Molière": 18.87}, {"distance_Å": 1.8, "r²SCAN": 4.485, "LDA": 2.682, "PBE0": 4.86, "ωB97M-V": 5.17, "Hartree–Fock": 8.575, "MP2": 3.947, "CCSD(T)": 4.79, "ZBL": 18.91, "Kr–C": 6.949, "Molière": 7.446}, {"distance_Å": 2.0, "r²SCAN": -1.264, "LDA": -2.846, "PBE0": -0.863, "ωB97M-V": -0.591, "Hartree–Fock": 2.676, "MP2": -1.664, "CCSD(T)": -0.991, "ZBL": 10.29, "Kr–C": 2.945, "Molière": 2.974}, {"distance_Å": 2.2, "r²SCAN": -3.144, "LDA": -4.59, "PBE0": -2.73, "ωB97M-V": -2.466, "Hartree–Fock": 0.322, "MP2": -3.346, "CCSD(T)": -2.889, "ZBL": 5.76, "Kr–C": 1.261, "Molière": 1.2}], "closest_approach": {"about": "The turning point of a head-on collision with that energy in the centre-of-mass frame, by interpolating each method's energies.", "values": [{"energy_eV": 1, "distance_Å": {"r²SCAN": 1.895, "LDA": 1.843, "PBE0": 1.909, "ωB97M-V": 1.92, "Hartree–Fock": 2.107, "MP2": 1.879, "CCSD(T)": 1.905, "ZBL": 2.844, "Kr–C": 2.255, "Molière": 2.24}, "formulas'_errors_in_%_of_r²SCAN's_distance": {"ZBL": 50.1, "Kr–C": 19.0, "Molière": 18.2}, "of_the_methods_but_Hartree–Fock": {"spread_in_%_of_r²SCAN's_distance": 4.0, "against_ZBL": "all stop the atoms closer together"}}, {"energy_eV": 3, "distance_Å": {"r²SCAN": 1.836, "LDA": 1.792, "PBE0": 1.846, "ωB97M-V": 1.854, "Hartree–Fock": 1.984, "MP2": 1.823, "CCSD(T)": 1.844, "ZBL": 2.434, "Kr–C": 1.996, "Molière": 1.998}, "formulas'_errors_in_%_of_r²SCAN's_distance": {"ZBL": 32.6, "Kr–C": 8.7, "Molière": 8.8}, "of_the_methods_but_Hartree–Fock": {"spread_in_%_of_r²SCAN's_distance": 3.4, "against_ZBL": "all stop the atoms closer together"}}, {"energy_eV": 10, "distance_Å": {"r²SCAN": 1.701, "LDA": 1.674, "PBE0": 1.706, "ωB97M-V": 1.711, "Hartree–Fock": 1.771, "MP2": 1.693, "CCSD(T)": 1.706, "ZBL": 2.01, "Kr–C": 1.716, "Molière": 1.736}, "formulas'_errors_in_%_of_r²SCAN's_distance": {"ZBL": 18.1, "Kr–C": 0.9, "Molière": 2.1}, "of_the_methods_but_Hartree–Fock": {"spread_in_%_of_r²SCAN's_distance": 2.2, "against_ZBL": "all stop the atoms closer together"}}, {"energy_eV": 30, "distance_Å": {"r²SCAN": 1.516, "LDA": 1.501, "PBE0": 1.518, "ωB97M-V": 1.52, "Hartree–Fock": 1.546, "MP2": 1.512, "CCSD(T)": 1.519, "ZBL": 1.656, "Kr–C": 1.466, "Molière": 1.502}, "formulas'_errors_in_%_of_r²SCAN's_distance": {"ZBL": 9.3, "Kr–C": -3.3, "Molière": -0.9}, "of_the_methods_but_Hartree–Fock": {"spread_in_%_of_r²SCAN's_distance": 1.3, "against_ZBL": "all stop the atoms closer together"}}, {"energy_eV": 100, "distance_Å": {"r²SCAN": 1.263, "LDA": 1.256, "PBE0": 1.264, "ωB97M-V": 1.265, "Hartree–Fock": 1.274, "MP2": 1.264, "CCSD(T)": 1.266, "ZBL": 1.313, "Kr–C": 1.201, "Molière": 1.25}, "formulas'_errors_in_%_of_r²SCAN's_distance": {"ZBL": 4.0, "Kr–C": -4.9, "Molière": -1.0}, "of_the_methods_but_Hartree–Fock": {"spread_in_%_of_r²SCAN's_distance": 0.8, "against_ZBL": "all stop the atoms closer together"}}, {"energy_eV": 300, "distance_Å": {"r²SCAN": 1.015, "LDA": 1.011, "PBE0": 1.015, "ωB97M-V": 1.015, "Hartree–Fock": 1.02, "MP2": 1.016, "CCSD(T)": 1.017, "ZBL": 1.04, "Kr–C": 0.97, "Molière": 1.028}, "formulas'_errors_in_%_of_r²SCAN's_distance": {"ZBL": 2.5, "Kr–C": -4.4, "Molière": 1.3}, "of_the_methods_but_Hartree–Fock": {"spread_in_%_of_r²SCAN's_distance": 0.6, "against_ZBL": "all stop the atoms closer together"}}, {"energy_eV": 1000, "distance_Å": {"r²SCAN": 0.761, "LDA": 0.76, "PBE0": 0.761, "ωB97M-V": 0.762, "Hartree–Fock": 0.763, "ZBL": 0.781, "Kr–C": 0.735, "Molière": 0.795}, "formulas'_errors_in_%_of_r²SCAN's_distance": {"ZBL": 2.6, "Kr–C": -3.4, "Molière": 4.4}, "of_the_methods_but_Hartree–Fock": {"spread_in_%_of_r²SCAN's_distance": 0.2, "against_ZBL": "all stop the atoms closer together"}}, {"energy_eV": 3000, "distance_Å": {"r²SCAN": 0.561, "LDA": 0.56, "PBE0": 0.561, "ωB97M-V": 0.561, "Hartree–Fock": 0.561, "ZBL": 0.577, "Kr–C": 0.547, "Molière": 0.596}, "formulas'_errors_in_%_of_r²SCAN's_distance": {"ZBL": 2.9, "Kr–C": -2.5, "Molière": 6.2}, "of_the_methods_but_Hartree–Fock": {"spread_in_%_of_r²SCAN's_distance": 0.2, "against_ZBL": "all stop the atoms closer together"}}]}, "momentum_transfer_cross_section": {"about": "The classical scattering integral of 1 − cos θ over the impact area, at that energy in the centre-of-mass frame, by our own quadrature. A calculated curve counts only where it's positive, so the pair's attraction is left out. The nuclear stopping is the energy that the moving atom loses to one at rest, integrated over the impact area, and so is that area times half its loss in a head-on collision. It's for the elements' mean masses, and leaves out electronic stopping.", "values": [{"energy_eV": 100, "area_Å²": {"r²SCAN": 5.68, "LDA": 5.61, "PBE0": 5.69, "ωB97M-V": 5.7, "Hartree–Fock": 5.77, "MP2": 5.68, "CCSD(T)": 5.71, "ZBL": 6.21, "Kr–C": 5.1, "Molière": 5.46}, "formulas'_errors_in_%_of_r²SCAN's_area": {"ZBL": 9.2, "Kr–C": -10.2, "Molière": -3.9}, "nuclear_stopping": {"Sb on Pt": {"energy_in_the_laboratory_eV": 162, "eV_Å²": {"r²SCAN": 437.0, "ZBL": 477.0}}, "Pt on Sb": {"energy_in_the_laboratory_eV": 260, "eV_Å²": {"r²SCAN": 700.0, "ZBL": 764.0}}}}, {"energy_eV": 300, "area_Å²": {"r²SCAN": 3.79, "LDA": 3.76, "PBE0": 3.79, "ωB97M-V": 3.8, "Hartree–Fock": 3.82, "MP2": 3.8, "CCSD(T)": 3.81, "ZBL": 3.96, "Kr–C": 3.41, "Molière": 3.78}, "formulas'_errors_in_%_of_r²SCAN's_area": {"ZBL": 4.5, "Kr–C": -10.1, "Molière": -0.4}, "nuclear_stopping": {"Sb on Pt": {"energy_in_the_laboratory_eV": 487, "eV_Å²": {"r²SCAN": 874.0, "ZBL": 913.0}}, "Pt on Sb": {"energy_in_the_laboratory_eV": 781, "eV_Å²": {"r²SCAN": 1400.0, "ZBL": 1460.0}}}}, {"energy_eV": 1000, "area_Å²": {"r²SCAN": 2.19, "LDA": 2.18, "PBE0": 2.19, "ωB97M-V": 2.19, "Hartree–Fock": 2.2, "ZBL": 2.29, "Kr–C": 2.03, "Molière": 2.34}, "formulas'_errors_in_%_of_r²SCAN's_area": {"ZBL": 4.5, "Kr–C": -7.6, "Molière": 6.5}, "nuclear_stopping": {"Sb on Pt": {"energy_in_the_laboratory_eV": 1624, "eV_Å²": {"r²SCAN": 1690.0, "ZBL": 1760.0}}, "Pt on Sb": {"energy_in_the_laboratory_eV": 2602, "eV_Å²": {"r²SCAN": 2700.0, "ZBL": 2820.0}}}}, {"energy_eV": 3000, "area_Å²": {"r²SCAN": 1.24, "LDA": 1.23, "PBE0": 1.23, "ωB97M-V": 1.24, "Hartree–Fock": 1.24, "ZBL": 1.3, "Kr–C": 1.16, "Molière": 1.37}, "formulas'_errors_in_%_of_r²SCAN's_area": {"ZBL": 5.0, "Kr–C": -6.1, "Molière": 11.2}, "nuclear_stopping": {"Sb on Pt": {"energy_in_the_laboratory_eV": 4872, "eV_Å²": {"r²SCAN": 2850.0, "ZBL": 2990.0}}, "Pt on Sb": {"energy_in_the_laboratory_eV": 7807, "eV_Å²": {"r²SCAN": 4560.0, "ZBL": 4790.0}}}}]}, "electronic_states": {"about": "In r²SCAN. The screening is the energy as a share of the bare nuclei's repulsion. The spin is the excess of electrons with one spin over those with the other, or 2S. Where S² is well over S(S + 1), the determinant mixes several spin states, and its spin needn't be the true ground state's. Other methods' spins are given where their lowest configuration's differs. A dipole is positive if the second atom's end is. The next configuration's energy is over the lowest's, and is given only where one that was run lies within 1 eV. It has to differ in its numbers of σ, π, δ or φ electrons, or of doubly filled orbitals.", "values": [{"distance_Å": 0.4, "screening": 0.06, "electrons": "45 σ, 52 π, 24 δ, 8 φ", "spin": 1, "S²": 0.76, "highest_filled_level_eV": -2.94, "dipole_D": 0.61, "next_configuration_eV": 0.45, "starts_tried": 8}, {"distance_Å": 0.45, "screening": 0.047, "electrons": "45 σ, 52 π, 24 δ, 8 φ", "spin": 1, "S²": 0.75, "highest_filled_level_eV": -5.88, "dipole_D": -0.36, "starts_tried": 10}, {"distance_Å": 0.5, "screening": 0.0376, "electrons": "46 σ, 52 π, 24 δ, 7 φ", "spin": 1, "S²": 0.75, "highest_filled_level_eV": -6.72, "dipole_D": 1.79, "next_configuration_eV": 0.58, "starts_tried": 10}, {"distance_Å": 0.6, "screening": 0.0252, "electrons": "46 σ, 53 π, 24 δ, 6 φ", "spin": 1, "S²": 1.76, "highest_filled_level_eV": -2.49, "dipole_D": -1.94, "spin_in_other_methods": {"PBE0": 3, "ωB97M-V": 3, "Hartree–Fock": 3}, "next_configuration_eV": 0.5, "starts_tried": 25}, {"distance_Å": 0.7, "screening": 0.0169, "electrons": "46 σ, 55 π, 24 δ, 4 φ", "spin": 1, "S²": 0.76, "highest_filled_level_eV": -3.19, "dipole_D": -2.73, "starts_tried": 17}, {"distance_Å": 0.8, "screening": 0.0115, "electrons": "46 σ, 55 π, 24 δ, 4 φ", "spin": 1, "S²": 0.75, "highest_filled_level_eV": -4.09, "dipole_D": -2.88, "starts_tried": 8}, {"distance_Å": 0.9, "screening": 0.00794, "electrons": "46 σ, 55 π, 24 δ, 4 φ", "spin": 1, "S²": 0.75, "highest_filled_level_eV": -5.26, "dipole_D": -2.43, "starts_tried": 6}, {"distance_Å": 1.0, "screening": 0.00559, "electrons": "46 σ, 55 π, 24 δ, 4 φ", "spin": 1, "S²": 0.75, "highest_filled_level_eV": -5.61, "dipole_D": -1.66, "starts_tried": 6}, {"distance_Å": 1.1, "screening": 0.00395, "electrons": "46 σ, 55 π, 24 δ, 4 φ", "spin": 1, "S²": 0.76, "highest_filled_level_eV": -5.21, "dipole_D": -0.82, "starts_tried": 10}, {"distance_Å": 1.2, "screening": 0.00278, "electrons": "47 σ, 54 π, 24 δ, 4 φ", "spin": 3, "S²": 3.76, "highest_filled_level_eV": -4.47, "dipole_D": -1.8, "spin_in_other_methods": {"LDA": 1, "PBE0": 1, "ωB97M-V": 1, "Hartree–Fock": 1, "CCSD(T)": 1}, "next_configuration_eV": 0.01, "starts_tried": 22}, {"distance_Å": 1.3, "screening": 0.00192, "electrons": "47 σ, 54 π, 24 δ, 4 φ", "spin": 3, "S²": 3.76, "highest_filled_level_eV": -5.21, "dipole_D": -1.29, "starts_tried": 20}, {"distance_Å": 1.4, "screening": 0.00131, "electrons": "48 σ, 53 π, 24 δ, 4 φ", "spin": 1, "S²": 0.76, "highest_filled_level_eV": -4.71, "dipole_D": -0.85, "spin_in_other_methods": {"Hartree–Fock": 3}, "next_configuration_eV": 0.05, "starts_tried": 24}, {"distance_Å": 1.5, "screening": 0.000851, "electrons": "48 σ, 53 π, 24 δ, 4 φ", "spin": 1, "S²": 0.76, "highest_filled_level_eV": -4.51, "dipole_D": -0.47, "spin_in_other_methods": {"Hartree–Fock": 3}, "next_configuration_eV": 0.8, "starts_tried": 23}, {"distance_Å": 1.6, "screening": 0.000529, "electrons": "48 σ, 53 π, 24 δ, 4 φ", "spin": 1, "S²": 0.76, "highest_filled_level_eV": -4.41, "dipole_D": -0.25, "starts_tried": 25}, {"distance_Å": 1.8, "screening": 0.000141, "electrons": "48 σ, 53 π, 24 δ, 4 φ", "spin": 1, "S²": 0.76, "highest_filled_level_eV": -4.42, "dipole_D": -0.15, "starts_tried": 26}, {"distance_Å": 2.0, "screening": -4.41e-05, "electrons": "48 σ, 53 π, 24 δ, 4 φ", "spin": 1, "S²": 0.76, "highest_filled_level_eV": -4.58, "dipole_D": -0.3, "starts_tried": 26}, {"distance_Å": 2.2, "screening": -0.000121, "electrons": "48 σ, 53 π, 24 δ, 4 φ", "spin": 1, "S²": 0.76, "highest_filled_level_eV": -4.78, "dipole_D": -0.58, "spin_in_other_methods": {"Hartree–Fock": 3}, "next_configuration_eV": 0.92, "starts_tried": 27}]}, "convergence_with_the_basis": [{"distance_Å": 0.6, "r²SCAN_eV": {"double_zeta": 2436.2, "triple_zeta": 2401.2, "quadruple_zeta": 2390.9}, "triple_over_quadruple_in_%": 0.4}, {"distance_Å": 1.0, "r²SCAN_eV": {"double_zeta": 326.1, "triple_zeta": 320.3, "quadruple_zeta": 318.3}, "triple_over_quadruple_in_%": 0.6}, {"distance_Å": 1.5, "r²SCAN_eV": {"double_zeta": 33.17, "triple_zeta": 32.52, "quadruple_zeta": 32.32}, "triple_over_quadruple_in_%": 0.6}, {"distance_Å": 1.8, "r²SCAN_eV": {"double_zeta": 4.743, "triple_zeta": 4.485, "quadruple_zeta": 4.407}, "triple_over_quadruple_in_%": 1.8}], "against_VASP": {"about": "How close VASP's PAW files can come. These are other runs than those above: r²SCAN without spin and with Fermi smearing of 0.3 eV, for the pair and its atoms, so that both codes treat spin and occupations alike. The values are free energies. VASP had its PBE-made files, a cubic box of 11 Å and the stated cutoff. Its error is against PySCF with all electrons, and includes those of its frozen cores, its overlapping spheres, its cutoff and its box, and that of PySCF's basis. The box's reached 3.5% in tests with Cs, at 3 eV. VASP's error is given as a percentage only where the all-electron repulsion is over 3 eV. A null is a run that didn't converge or finish, as VASP's may not where its spheres overlap far.", "values": [{"distance_Å": 1.1, "all_electrons_eV": 204.6, "VASP_eV": {"Sb and Pt at 400 eV": 63.68, "Sb and Pt_pv at 400 eV": 108.7, "Sb_sv_GW and Pt_sv_GW at 900 eV": 231.8}, "error_in_%": {"Sb and Pt at 400 eV": -68.9, "Sb and Pt_pv at 400 eV": -46.9, "Sb_sv_GW and Pt_sv_GW at 900 eV": 13.3}}, {"distance_Å": 1.2, "all_electrons_eV": 131.8, "VASP_eV": {"Sb and Pt at 400 eV": 49.49, "Sb and Pt_pv at 400 eV": 82.18, "Sb_sv_GW and Pt_sv_GW at 900 eV": 144.2}, "error_in_%": {"Sb and Pt at 400 eV": -62.4, "Sb and Pt_pv at 400 eV": -37.6, "Sb_sv_GW and Pt_sv_GW at 900 eV": 9.4}}, {"distance_Å": 1.3, "all_electrons_eV": 84.15, "VASP_eV": {"Sb and Pt at 400 eV": 38.46, "Sb and Pt_pv at 400 eV": 60.84, "Sb_sv_GW and Pt_sv_GW at 900 eV": 89.45}, "error_in_%": {"Sb and Pt at 400 eV": -54.3, "Sb and Pt_pv at 400 eV": -27.7, "Sb_sv_GW and Pt_sv_GW at 900 eV": 6.3}}, {"distance_Å": 1.4, "all_electrons_eV": 52.48, "VASP_eV": {"Sb and Pt at 400 eV": 28.95, "Sb and Pt_pv at 400 eV": 42.96, "Sb_sv_GW and Pt_sv_GW at 900 eV": 54.69}, "error_in_%": {"Sb and Pt at 400 eV": -44.8, "Sb and Pt_pv at 400 eV": -18.1, "Sb_sv_GW and Pt_sv_GW at 900 eV": 4.2}}, {"distance_Å": 1.5, "all_electrons_eV": 31.64, "VASP_eV": {"Sb and Pt at 400 eV": 20.31, "Sb and Pt_pv at 400 eV": 28.22, "Sb_sv_GW and Pt_sv_GW at 900 eV": 32.46}, "error_in_%": {"Sb and Pt at 400 eV": -35.8, "Sb and Pt_pv at 400 eV": -10.8, "Sb_sv_GW and Pt_sv_GW at 900 eV": 2.6}}, {"distance_Å": 1.6, "all_electrons_eV": 18.08, "VASP_eV": {"Sb and Pt at 400 eV": 12.85, "Sb and Pt_pv at 400 eV": 16.93, "Sb_sv_GW and Pt_sv_GW at 900 eV": 18.33}, "error_in_%": {"Sb and Pt at 400 eV": -28.9, "Sb and Pt_pv at 400 eV": -6.4, "Sb_sv_GW and Pt_sv_GW at 900 eV": 1.4}}, {"distance_Å": 1.8, "all_electrons_eV": 3.62, "VASP_eV": {"Sb and Pt at 400 eV": 2.567, "Sb and Pt_pv at 400 eV": 3.387, "Sb_sv_GW and Pt_sv_GW at 900 eV": 3.604}, "error_in_%": {"Sb and Pt at 400 eV": -29.1, "Sb and Pt_pv at 400 eV": -6.4, "Sb_sv_GW and Pt_sv_GW at 900 eV": -0.4}}, {"distance_Å": 2.0, "all_electrons_eV": -2.132, "VASP_eV": {"Sb and Pt at 400 eV": -2.356, "Sb and Pt_pv at 400 eV": -2.26, "Sb_sv_GW and Pt_sv_GW at 900 eV": -2.162}}, {"distance_Å": 2.2, "all_electrons_eV": -4.028, "VASP_eV": {"Sb and Pt at 400 eV": -4.075, "Sb and Pt_pv at 400 eV": -4.086, "Sb_sv_GW and Pt_sv_GW at 900 eV": -4.041}}, {"distance_Å": 2.4, "all_electrons_eV": -4.262, "VASP_eV": {"Sb and Pt at 400 eV": -4.264, "Sb and Pt_pv at 400 eV": -4.28, "Sb_sv_GW and Pt_sv_GW at 900 eV": -4.262}}]}, "run_times": ["a free atom's levels in PySCF, in r²SCAN and then Hartree–Fock, to choose its frozen core, 2 runs (1 atoms): 10 to 17 s each on 16 vCPUs (AMD EPYC).", "all-electron runs of a free atom in PySCF: a search of its configurations in r²SCAN, and then LDA, PBE0, ωB97M-V, Hartree–Fock, MP2 and CCSD(T), 2 runs (1 atoms): 137 to 421 s each on 16 vCPUs (AMD EPYC).", "all-electron runs of the pair at each distance in PySCF: a search of its configurations in r²SCAN, and then LDA, PBE0, ωB97M-V, Hartree–Fock, MP2 and CCSD(T) (2 atoms): 7,103 s on 32 vCPUs (AMD EPYC).", "a search of the pair's configurations, in all-electron Hartree–Fock in PySCF (2 atoms): 3,543 s on 32 vCPUs (Intel Xeon).", "all-electron runs of a free atom in PySCF, from each high-spin filling of its s and d orbitals: r²SCAN, LDA, PBE0, ωB97M-V, Hartree–Fock, MP2 and CCSD(T) (1 atoms): 360 s on 16 vCPUs (AMD EPYC).", "all-electron r²SCAN single points without spin in PySCF, of the pair and its atoms (2 atoms): 401 s on 16 vCPUs (AMD EPYC)."]}